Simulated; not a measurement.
{"defect": "a vacancy of Ga", "passivant": "H", "place": "3.5 Å into the GaN from interface 1, the Ga face, (0001), of GaN under Al₂SiO₅", "stack": "Al₂SiO₅ on GaN(0001)", "series": ["H at one Ga vacancy (at Ga113, a vacancy of Ga) in a stack of Al₂SiO₅ on GaN(0001), by the number of passivating atoms"], "model": "The clean cell has 275 atoms and is 11.5 × 11.5 Å in the plane. It repeats 13 Å of GaN and 11 Å of amorphous Al₂SiO₅, with no vacuum. The cell is a periodic stack of 13 Å of GaN(0001), at its own r²SCAN lattice in the plane, and 11 Å of amorphous Al₂SiO₅, of about 2.8 g/cm³. The channel's two faces have 14 Ga–O, 7 N–Al, 5 N–Si, 3 N–H and 1 Ga–H bonds. The film has just enough oxygen to close every shell. The learned potentials NEP89 and PET-MAD melted the film and cooled it over about 110 ps, with restraints that kept the faces' chosen bonds, the layers and a small dipole, and kept it from crystallising. It was chosen from several such quenches for a clean gap and a weak field in the channel, in r²SCAN. r²SCAN made and undid 12 defects in it, to let it settle, and relaxed its atoms and its period. A real interface has many local structures, and this is only one model.", "method": "Plane-wave PAW DFT in our DFT code, with waves that fade out about a cutoff of 510 eV and end at 561, the one k-point (¼, ¼, ¼) and 0.01 eV of Gaussian smearing. The meta-GGA r²SCAN and the screened hybrid HSE06 each relaxed all the atoms, at a fixed lattice. The learned potential PET-MAD, which knows no charge, relaxed 84 starts of the bare defect and 46 with the passivant, and proposed their forms. Rough neutral single points, and then the relaxed states' orbitals, suggested which charges could be stable with the Fermi level between about -0.3 and 3.5 eV on HSE06's scale below. No charge past ±4 was tried, nor past ±2 in a cell that differs from the clean one only by an O atom or an added H. This case is an exception, as its search went on to +5. r²SCAN relaxed the likeliest forms, and any that were built by rule, with the charge +4, +3, +2, +1, 0, −1, −2 or −3 when bare and +5, +4, +3, +2, +1, 0, −1 or −2 with the passivant. In each charge that the bare defect or the passivated one held, it also relaxed any new form among the lowest two that another learned potential found from those forms and 32 or more distortions. For the bare and the passivated defect that search had two rounds, whose starts and forms are counted together, repeats included. The second had more and other distortions, and handed up to twice as many forms to r²SCAN. Since the first binding energies suggested that the two cells had settled differently, each was then also started from the other's stable states, with the passivant taken out or put in as ions. In the end, in the model of the images, one Gaussian and its dipole were replaced, unless that gave a lower energy, by three Gaussian charges of either sign, at the defect's centre and 4 Å above and below it, which add up to its own and are fitted to the far atoms' potential. The forms were then ranked again. HSE06 relaxed the lowest of them, and further starts. Each charge's lowest state was then solved again with a free spin and a search for lower electronic states. A charge counts only if it stays at the defect, and its periodic images are removed by this study's own solution of Komsa and Pasquarello's model for layered dielectrics. The single points are only of the charges that HSE06 holds. So small a cell can't show a shallow level. A layer's band edges are calculated apart, in the same functional on a k-mesh, and lined up by the potential at its inner atoms. They are the bulk material's, and lack a thin layer's confinement, though a monolayer's are those of the lone sheet. A crystal's have r²SCAN's shift from spin–orbit coupling, which nothing else has, and a glass's lie in the tails of its bands. No energy has vibrations or temperature.", "known_errors": "Against 10 measured activation energies of H₂'s reaction with dangling bonds and of the H's loss, with zero-point terms, HSE06 was 0.35 eV off on average (16% of their size). That missed our marks, but beat predicting no change between like cases. The others' mean misses were: HISS 0.36 eV (17%), r²SCAN 0.39 eV (18%). At the Si and Ge of a channel, its barriers counted from H₂ in the gas were on average 0.33 eV too low (21%), and its energies to free an H atom 0.48 eV too high (18%). Some of the measured barriers count from H₂ dissolved in the oxide, which could move that first error by 0.1 eV (6%) either way. Those are all in Si, SiGe, SiC or SiO₂, and no other material's, passivant's or step's energy was checked. r²SCAN's anharmonic X–H stretches were on average 2.6% from 12 measured ones, some of them on free surfaces. That failed our check, as it did no better between like cases than predicting no change. Against 10 measured levels of dangling bonds at Si and SiC under SiO₂, HSE06 was 0.58 eV off on average (28% of the gap). That failed our check, as it did no better between like cases than predicting no change. On Si its +1/0 levels were on average 0.31 eV too low (28%), and its 0/−1 levels 0.13 eV too high (12%). On SiC those of a C adatom over a second-layer C, which may not be the measured centre, were 2.01 eV too high (62%). On the hollow site, which was tried afterwards, its +1/0 level was 0.43 eV too low (13%), and its 0/−1 level 0.92 eV too high (28%). Against 46 measured levels of main-group defects in bulk crystals, placed in the middle of such stacks' channels, HSE06 gave a value for 43, and was 0.13 eV off on average (7% of the gap). That missed our marks, but beat predicting no change between like cases. Against 24 measured levels of transition metals placed likewise, HSE06 was 0.18 eV off on average (13% of the gap). That passed our check. Against 9 measured levels in insulators, which are less surely assigned, HSE06 gave a value for 7, and was 0.54 eV off on average (8% of the insulator's calculated gap), mostly too low. That missed our marks, but beat predicting no change between like cases. Against 36 measured valence offsets at insulators, HSE06 was 0.73 eV off on average (36% of their size), mostly too low. That missed our marks, but beat predicting no change between like cases. HSE06's isotropic hyperfine couplings were a median of 22% from 9 measured ones. That missed our marks, but beat predicting no change between like cases. A 4×4 k-mesh moved r²SCAN's formation energies of seven defects by up to 0.03 eV (about 1%) in a stack on Si that is 12 Å wide, and a Si vacancy's by 0.18 eV (about 5%) in one of 11 Å. The search for forms had one round unless the method says two, and it can miss a lower one, above all in a glass. After one round, a harder search put some charge over 0.1 eV lower in r²SCAN in 18 of 70 random defects, by 0.55 eV on average (19% of those formation energies) and up to 1.3. After two, a third round did so in 8 of 50 others, by 0.47 eV on average (23% of those formation energies) and up to 1.0. A state with fewer than two unpaired electrons had our DFT code's light search for lower electronic states, and its standard one lowered none of 180 such states. In 139 defects, VASP's r²SCAN levels on the same structures differed by 0.02 eV on average (0.8% of the first layer's HSE06 gap). In 73 cases drawn at random, a wider search from another seed found a passivated form over 0.1 eV lower in r²SCAN for 21, by up to 3.44 eV (74% of its binding energy). In 69 cases, VASP's r²SCAN binding energy on the same structures differed by 0.03 eV on average (0.5%).", "notes": ["The lone interstitial: In HSE06's charge +1 it brings the new bonds Ga55–H276 and N70–H276. In HSE06's charge −1 it brings the new bonds Ga46–H276, Ga55–H276 and Ga60–H276.", "Bare: In HSE06's charge +4, +3 and +2 a neighbouring N has moved into the vacant site and left its own, which makes another defect. So a level between such a charge and another joins two different defects.", "Bare: In HSE06 these atoms have left their sites in the clean stack, by up to 2.5 Å: in charge +4, +3 and +2, O247; in charge +1, N128 and O247. The energies and levels of such a charge include that rearrangement.", "Bare: In charge +1 the atoms ended in different forms in HSE06 and r²SCAN, so part of their difference is one of structure.", "With the passivant: In HSE06's charge +4, +3 and +2 a neighbouring N has moved into the vacant site and left its own, which makes another defect. So a level between such a charge and another joins two different defects.", "With the passivant: In HSE06 these atoms have left their sites in the clean stack, by up to 2.2 Å: in charge +4, +3 and +2, O247. The energies and levels of such a charge include that rearrangement.", "With the passivant: HSE06's charge +1 has opposed spins, and is a broken-symmetry state."], "conventions": "Edges, levels and orbitals count from each functional's own valence edge of GaN, where that layer comes nearest to the bare defect, though a lone interstitial inside that layer counts from the edge at its own place. A built-in field makes that edge vary with depth, which moves any energy that changes the charge. A binding energy is what it takes to remove the passivant, and a reaction energy is negative where passivation gives energy off. An energy at an edge or at mid-gap has the Fermi level there in GaN, and each defect in its lowest held charge. Atoms keep their numbers in the clean stack, added ones follow those, and z runs across the layers. Each near atom is at its periodic image nearest the defect, so a bond may cross the cell's edge. An IAO charge is an atom's charge in our DFT code's intrinsic atomic orbitals.", "band_edges_eV": {"HSE06": {"GaN": {"valence": 0.0, "conduction": 3.21}, "amorphous Al₂SiO₅": {"valence": -0.78, "conduction": 4.93}}, "HISS": {"GaN": {"valence": 0.0, "conduction": 4.06}, "amorphous Al₂SiO₅": {"valence": -1.03, "conduction": 5.73}}, "TASK": {"GaN": {"valence": 0.0, "conduction": 3.11}, "amorphous Al₂SiO₅": {"valence": -0.62, "conduction": 5.9}}, "r²SCAN": {"GaN": {"valence": 0.0, "conduction": 2.36}, "amorphous Al₂SiO₅": {"valence": -0.52, "conduction": 4.1}}, "G₀W₀ from HSE06, in the bulk crystal, on HSE06's scale, with no like correction to the defect's levels": {"known_error": "G₀W₀'s edges aren't shown to be better than the hybrids'. It has no vertex terms or vibrations, its gap of Si is 1.41 eV, or 26% over the 1.12 measured at room temperature, and a start from r²SCAN made seven crystals' gaps 6 to 15% narrower.", "GaN": {"valence": -0.8, "conduction": 3.11}}}, "binding_energy_eV": {"against a free H atom": {"with both in charge +4": {"HSE06": 3.86, "HISS": 4.06, "r²SCAN": 3.92}, "with both in charge +3": {"HSE06": 3.93, "HISS": 4.23, "r²SCAN": 3.98}, "with both in charge +2": {"HSE06": 3.89, "HISS": 3.98, "r²SCAN": 3.83}, "with both in charge +1": {"HSE06": 3.36, "HISS": 3.71, "r²SCAN": 3.7}, "with both in charge 0": {"HSE06": 4.86, "HISS": 4.88, "r²SCAN": 4.77}, "with both in charge −1": {"HSE06": 5.07, "HISS": 5.11, "r²SCAN": 4.95}, "with both in charge −2": {"HSE06": 5.07, "HISS": 5.1, "r²SCAN": 4.96}, "at the valence edge": {"HSE06": 3.86, "HISS": 4.06, "r²SCAN": 3.98}, "at mid-gap": {"HSE06": 4.03, "HISS": 4.53, "r²SCAN": 4.76}, "at the conduction edge": {"HSE06": 4.28, "HISS": 3.94, "r²SCAN": 4.55}}, "against interstitial H, as found at one place 5.1 Å into the GaN": {"at the valence edge, where HSE06 gives that the charge +1": {"HSE06": 0.96, "r²SCAN": 1.58}, "at mid-gap, where HSE06 gives that the charge +1": {"HSE06": 2.74, "r²SCAN": 3.55}, "at the conduction edge, where HSE06 gives that the charge −1": {"HSE06": 3.71, "r²SCAN": 4.13}}}, "reaction_energy_at_mid-gap_eV": {"exchanging atoms with H₂ molecules": {"HSE06": -1.77, "HISS": -2.27, "r²SCAN": -2.43}}, "effect on the gap of GaN": {"bare, it has a deep level in the gap, though the search didn't reach charge +5, which may be lower; with the passivant, it has a deep level in the gap": ["HSE06", "HISS", "TASK", "r²SCAN"]}, "lowest_held_charges_as_the_Fermi_level_rises_through_that_gap": {"bare": {"HSE06": ["+4", "+3", "+2", "−2", "−3"], "HISS": ["+4", "+3", "+2", "−1", "−2", "−3"], "TASK": ["+4", "+3", "+2", "−1", "−2", "−3"], "r²SCAN": ["+3", "+2", "−1", "−2", "−3"]}, "passivated": {"HSE06": ["+4", "+3", "+2", "−1", "−2"], "HISS": ["+4", "+3", "−1", "−2"], "TASK": ["+4", "+3", "−1", "−2"], "r²SCAN": ["+3", "−1", "−2"]}}, "charge_transition_levels_eV": {"bare": {"+4/+3": {"HSE06": 0.56, "HISS": 0.97, "TASK": 0.08, "r²SCAN": -0.01}, "+3/+2": {"HSE06": 1.42, "HISS": 1.63, "TASK": 0.7, "r²SCAN": 0.76}, "+2/+1, which are never the lowest together in HSE06": {"HSE06": 2.11, "HISS": 2.23, "TASK": 1.56, "r²SCAN": 1.51}, "+2/−1": {"HSE06": 1.95, "HISS": 2.22, "TASK": 1.29, "r²SCAN": 1.24}, "+2/−2": {"HSE06": 1.93, "HISS": 2.25, "TASK": 1.31, "r²SCAN": 1.29}, "+1/0, which are never the lowest together in HSE06": {"HSE06": 2.19, "HISS": 2.4, "TASK": 1.34, "r²SCAN": 1.17}, "0/−1, which are never the lowest together in HSE06": {"HSE06": 1.54, "HISS": 2.03, "TASK": 0.98, "r²SCAN": 1.05}, "−1/−2, which are never the lowest together in HSE06": {"HSE06": 1.88, "HISS": 2.33, "TASK": 1.37, "r²SCAN": 1.42}, "−2/−3": {"HSE06": 2.43, "HISS": 2.9, "TASK": 1.93, "r²SCAN": 1.95}}, "passivated": {"+4/+3": {"HSE06": 0.49, "HISS": 0.79, "TASK": 0.06, "r²SCAN": -0.07}, "+3/+2": {"HSE06": 1.46, "HISS": 1.88, "TASK": 1.03, "r²SCAN": 0.91}, "+3/−1": {"HSE06": 1.53, "HISS": 1.85, "TASK": 0.87, "r²SCAN": 0.88}, "+2/+1, which are never the lowest together in HSE06": {"HSE06": 2.64, "HISS": 2.5, "TASK": 1.61, "r²SCAN": 1.64}, "+2/−1": {"HSE06": 1.56, "HISS": 1.84, "TASK": 0.82, "r²SCAN": 0.87}, "+1/0, which are never the lowest together in HSE06": {"HSE06": 0.69, "HISS": 1.23, "TASK": 0.06, "r²SCAN": 0.1}, "0/−1, which are never the lowest together in HSE06": {"HSE06": 1.34, "HISS": 1.8, "TASK": 0.78, "r²SCAN": 0.87}, "−1/−2": {"HSE06": 1.88, "HISS": 2.35, "TASK": 1.41, "r²SCAN": 1.41}}}, "agreement_of_the_functionals": {"spread_of_the_binding_energy_at_mid-gap": "0.73 eV, or 18% of HSE06's binding energy", "all_give_the_reaction_with_the_elements_one_sign": true}, "bare_at_mid-gap_in_HSE06": [{"charge": "+2", "net_spin_moment_mu_B": 1, "atoms": [{"atom": "N97", "bonds_angstrom": {"N128": 1.448, "Ga114": 1.985, "Ga82": 1.996, "Ga109": 2.113}, "bond_angles_degrees": [99.6, 101.7, 101.9, 110.5, 118.2, 122.7], "iao_charge": -0.52, "iao_charge_in_the_clean_stack": -0.86}, {"atom": "N96", "bonds_angstrom": {"Ga112": 1.839, "Ga108": 1.848, "Ga81": 1.868}, "bond_angles_degrees": [112.0, 112.0, 114.4], "iao_charge": -0.91, "iao_charge_in_the_clean_stack": -0.85}, {"atom": "N101", "bonds_angstrom": {"N128": 1.445, "Ga117": 1.992, "Ga86": 1.992, "Ga116": 2.097}, "bond_angles_degrees": [100.4, 101.3, 101.3, 110.7, 117.7, 123.5], "iao_charge": -0.52, "iao_charge_in_the_clean_stack": -0.86}, {"atom": "N128", "bonds_angstrom": {"N101": 1.445, "N97": 1.448}, "bond_angles_degrees": [119.0], "iao_charge": -0.06, "iao_charge_in_the_clean_stack": -0.86}, {"atom": "Ga141", "bonds_angstrom": {"O161": 1.872, "O156": 1.907, "N123": 1.918, "N127": 1.922}, "bond_angles_degrees": [98.1, 104.2, 109.4, 113.2, 114.8, 116.3], "iao_charge": 1.03, "iao_charge_in_the_clean_stack": 0.97}, {"atom": "Ga142", "bonds_angstrom": {"O161": 1.894, "N129": 1.933, "N124": 1.944, "O157": 1.999}, "bond_angles_degrees": [87.1, 103.7, 108.5, 115.6, 117.1, 123.7], "iao_charge": 1.01, "iao_charge_in_the_clean_stack": 0.95}, {"atom": "Ga146", "bonds_angstrom": {"O161": 1.874, "O247": 1.901, "N132": 1.904, "N131": 1.906}, "bond_angles_degrees": [92.8, 101.1, 110.6, 113.3, 116.1, 119.8], "iao_charge": 1.0, "iao_charge_in_the_clean_stack": 0.94}, {"atom": "O161", "bonds_angstrom": {"Ga141": 1.872, "Ga146": 1.874, "Ga142": 1.894}, "bond_angles_degrees": [114.9, 121.1, 123.6], "iao_charge": -0.73, "iao_charge_in_the_clean_stack": -0.86}], "distances_across_the_defect_angstrom": {"N101–N128": 1.45, "N97–N128": 1.45, "N97–N101": 2.49, "N96–N128": 2.67, "N97–N96": 3.16, "N96–N101": 3.22}, "new_bonds_angstrom": {"N97–N128": 1.45, "N101–N128": 1.45, "Ga141–O161": 1.87, "Ga142–O161": 1.89, "Ga146–O247": 1.9, "O157–Al265": 1.95, "Al170–O244": 1.99, "Al174–O251": 2.11, "O266–Al271": 2.07}, "broken_bonds_angstrom": {"N128–Ga141": 3.72, "N128–Ga142": 3.34, "N128–Ga146": 3.04, "O161–Al212": 4.01, "O161–Al265": 3.09, "Al170–O247": 3.53, "Al184–O251": 2.74, "O240–Al271": 3.25}, "largest_move_of_a_host_atom_angstrom": {"within 5 Å": 2.53, "beyond": 0.85}, "hirshfeld_spins": {"N128": 0.61}, "hyperfine_couplings_MHz": [{"atom": "Ga114", "isotope": "Ga-69", "isotropic": 177.3, "principal_values": [166.6, 167.6, 197.9]}, {"atom": "Ga117", "isotope": "Ga-69", "isotropic": 176.2, "principal_values": [165.2, 166.3, 197.0]}, {"atom": "N128", "isotope": "N-14", "isotropic": 52.2, "principal_values": [11.4, 12.6, 132.8]}, {"atom": "N96", "isotope": "N-14", "isotropic": 11.4, "principal_values": [8.8, 8.8, 16.7]}], "localised_orbitals": [{"eV": -0.4, "spin": "down", "filling": 1.0, "share_on_the_near_atoms": 0.62, "largest_shares": {"N128": 0.19, "N101": 0.12, "N97": 0.11, "N96": 0.06}}, {"eV": -0.18, "spin": "up", "filling": 1.0, "share_on_the_near_atoms": 0.73, "largest_shares": {"N96": 0.32, "N128": 0.13, "N97": 0.08, "N101": 0.07}}, {"eV": 0.14, "spin": "down", "filling": 1.0, "share_on_the_near_atoms": 0.78, "largest_shares": {"N96": 0.54}}, {"eV": 0.55, "spin": "up", "filling": 1.0, "share_on_the_near_atoms": 0.84, "largest_shares": {"N128": 0.3, "N96": 0.25, "N101": 0.09, "N97": 0.08}}, {"eV": 3.4, "spin": "down", "filling": 0.0, "share_on_the_near_atoms": 0.43, "largest_shares": {"N128": 0.21, "N97": 0.03, "N101": 0.03}}, {"eV": 3.54, "spin": "down", "filling": 0.0, "share_on_the_near_atoms": 0.54, "largest_shares": {"N128": 0.3, "N97": 0.05, "N101": 0.05}}], "included_correction_for_periodic_images_eV": 0.52}], "passivated_in_HSE06": [{"charge": "+4", "net_spin_moment_mu_B": 0, "atoms": [{"atom": "H276", "bonds_angstrom": {"N96": 1.011}, "iao_charge": 0.29}, {"atom": "N97", "bonds_angstrom": {"N128": 1.313, "Ga82": 2.04, "Ga114": 2.13}, "bond_angles_degrees": [95.5, 110.6, 127.5], "iao_charge": -0.44, "iao_charge_in_the_clean_stack": -0.86}, {"atom": "N96", "bonds_angstrom": {"H276": 1.011, "Ga112": 1.916, "Ga108": 1.929, "Ga81": 1.979}, "bond_angles_degrees": [104.0, 104.6, 109.2, 111.6, 112.3, 114.3], "iao_charge": -0.82, "iao_charge_in_the_clean_stack": -0.85}, {"atom": "N101", "bonds_angstrom": {"N128": 1.323, "Ga86": 2.032, "Ga117": 2.161, "Ga116": 2.247}, "bond_angles_degrees": [92.6, 97.0, 100.8, 110.5, 123.9, 126.8], "iao_charge": -0.45, "iao_charge_in_the_clean_stack": -0.86}, {"atom": "N128", "bonds_angstrom": {"N97": 1.313, "N101": 1.323}, "bond_angles_degrees": [123.9], "iao_charge": 0.08, "iao_charge_in_the_clean_stack": -0.86}, {"atom": "Ga109", "bonds_angstrom": {"N93": 1.915, "N124": 1.93, "N94": 1.937}, "bond_angles_degrees": [108.4, 110.3, 113.6], "iao_charge": 0.89, "iao_charge_in_the_clean_stack": 0.86}, {"atom": "Ga141", "bonds_angstrom": {"O156": 1.869, "O161": 1.884, "N123": 1.93, "N127": 1.933}, "bond_angles_degrees": [99.1, 108.2, 108.3, 110.9, 113.3, 116.6], "iao_charge": 1.03, "iao_charge_in_the_clean_stack": 0.97}, {"atom": "Ga142", "bonds_angstrom": {"O161": 1.911, "N129": 1.94, "N124": 1.954, "O157": 1.965}, "bond_angles_degrees": [90.3, 103.2, 106.5, 113.0, 117.3, 124.9], "iao_charge": 1.02, "iao_charge_in_the_clean_stack": 0.95}], "distances_across_the_defect_angstrom": {"N97–N128": 1.31, "N101–N128": 1.32, "N97–N101": 2.33, "N96–N128": 2.88, "N97–N96": 3.13, "N96–N101": 3.19}, "new_bonds_angstrom": {"N96–H276": 1.01, "N97–N128": 1.31, "N101–N128": 1.32, "Ga141–O161": 1.88, "Ga142–O161": 1.91, "Ga146–O247": 1.88, "O157–Al265": 1.97, "Al170–O244": 1.99, "Al174–O251": 2.12, "O266–Al271": 2.07}, "broken_bonds_angstrom": {"N97–Ga109": 2.39, "N128–Ga141": 3.98, "N128–Ga142": 3.44, "N128–Ga146": 3.12, "O161–Al212": 4.1, "O161–Al265": 3.24, "Al170–O247": 3.58, "Al184–O251": 2.72, "O240–Al271": 3.28}, "largest_move_of_a_host_atom_angstrom": {"within 5 Å": 2.61, "beyond": 0.86}, "localised_orbitals": [{"eV": -1.14, "spin": "both", "filling": 1.0, "share_on_the_near_atoms": 0.35, "largest_shares": {"N128": 0.1, "N97": 0.08, "N101": 0.07, "N68": 0.06}}, {"eV": 1.43, "spin": "both", "filling": 0.0, "share_on_the_near_atoms": 0.81, "largest_shares": {"N128": 0.34, "N97": 0.16, "N101": 0.15}}], "included_correction_for_periodic_images_eV": 1.99}, {"charge": "+3", "net_spin_moment_mu_B": 1, "atoms": [{"atom": "H276", "bonds_angstrom": {"N96": 1.041}, "iao_charge": 0.29}, {"atom": "N97", "bonds_angstrom": {"N128": 1.429, "Ga114": 1.99, "Ga82": 2.017, "Ga109": 2.148}, "bond_angles_degrees": [99.2, 101.5, 106.7, 110.6, 117.8, 119.3], "iao_charge": -0.52, "iao_charge_in_the_clean_stack": -0.86}, {"atom": "N96", "bonds_angstrom": {"H276": 1.041, "Ga112": 1.904, "Ga108": 1.916, "Ga81": 1.953}, "bond_angles_degrees": [103.4, 104.9, 107.1, 112.4, 113.1, 114.8], "iao_charge": -0.83, "iao_charge_in_the_clean_stack": -0.85}, {"atom": "N101", "bonds_angstrom": {"N128": 1.428, "Ga117": 1.997, "Ga86": 2.016, "Ga116": 2.127}, "bond_angles_degrees": [99.8, 101.1, 106.5, 110.6, 117.4, 119.8], "iao_charge": -0.52, "iao_charge_in_the_clean_stack": -0.86}, {"atom": "N128", "bonds_angstrom": {"N101": 1.428, "N97": 1.429}, "bond_angles_degrees": [120.5], "iao_charge": -0.08, "iao_charge_in_the_clean_stack": -0.86}, {"atom": "Ga141", "bonds_angstrom": {"O161": 1.88, "O156": 1.881, "N123": 1.928, "N127": 1.931}, "bond_angles_degrees": [98.7, 106.6, 108.3, 111.9, 114.8, 115.9], "iao_charge": 1.03, "iao_charge_in_the_clean_stack": 0.97}, {"atom": "Ga142", "bonds_angstrom": {"O161": 1.905, "N129": 1.936, "N124": 1.948, "O157": 1.984}, "bond_angles_degrees": [88.7, 103.5, 107.3, 113.9, 117.4, 124.8], "iao_charge": 1.02, "iao_charge_in_the_clean_stack": 0.95}, {"atom": "Ga146", "bonds_angstrom": {"O161": 1.882, "O247": 1.888, "N132": 1.905, "N131": 1.908}, "bond_angles_degrees": [94.5, 101.7, 110.6, 114.8, 115.0, 118.1], "iao_charge": 1.0, "iao_charge_in_the_clean_stack": 0.94}], "distances_across_the_defect_angstrom": {"N101–N128": 1.43, "N97–N128": 1.43, "N97–N101": 2.48, "N96–N128": 2.63, "N97–N96": 3.22, "N96–N101": 3.28}, "new_bonds_angstrom": {"N96–H276": 1.04, "N97–N128": 1.43, "N101–N128": 1.43, "Ga141–O161": 1.88, "Ga142–O161": 1.9, "Ga146–O247": 1.89, "O157–Al265": 1.95, "Al170–O244": 1.99, "Al174–O251": 2.12, "O266–Al271": 2.07}, "broken_bonds_angstrom": {"N128–Ga141": 3.76, "N128–Ga142": 3.44, "N128–Ga146": 3.16, "O161–Al212": 4.06, "O161–Al265": 3.17, "Al170–O247": 3.55, "Al184–O251": 2.73, "O240–Al271": 3.26}, "largest_move_of_a_host_atom_angstrom": {"within 5 Å": 2.57, "beyond": 0.85}, "hirshfeld_spins": {"N128": 0.55, "N97": 0.1, "N101": 0.1}, "hyperfine_couplings_MHz": [{"atom": "Ga114", "isotope": "Ga-69", "isotropic": 172.7, "principal_values": [159.6, 160.6, 197.9]}, {"atom": "Ga117", "isotope": "Ga-69", "isotropic": 166.4, "principal_values": [153.2, 154.3, 191.6]}, {"atom": "N128", "isotope": "N-14", "isotropic": 39.2, "principal_values": [1.4, 2.7, 113.6]}, {"atom": "H276", "isotope": "H-1", "isotropic": -20.5, "principal_values": [-42.8, -41.9, 23.2]}], "localised_orbitals": [{"eV": -0.76, "spin": "down", "filling": 1.0, "share_on_the_near_atoms": 0.46, "largest_shares": {"N128": 0.14, "N101": 0.1, "N97": 0.09, "N72": 0.03}}, {"eV": -0.31, "spin": "up", "filling": 1.0, "share_on_the_near_atoms": 0.76, "largest_shares": {"N128": 0.31, "N101": 0.14, "N97": 0.14}}, {"eV": 2.41, "spin": "down", "filling": 0.0, "share_on_the_near_atoms": 0.81, "largest_shares": {"N128": 0.45, "N97": 0.09, "N101": 0.09}}], "included_correction_for_periodic_images_eV": 1.16}, {"charge": "+2", "net_spin_moment_mu_B": 0, "atoms": [{"atom": "H276", "bonds_angstrom": {"N128": 1.051}, "iao_charge": 0.29}, {"atom": "N97", "bonds_angstrom": {"N128": 1.51, "Ga114": 1.942, "Ga82": 1.982, "Ga109": 2.082}, "bond_angles_degrees": [101.8, 102.3, 102.6, 112.6, 117.2, 119.3], "iao_charge": -0.55, "iao_charge_in_the_clean_stack": -0.86}, {"atom": "N96", "bonds_angstrom": {"Ga112": 1.853, "Ga108": 1.862, "Ga81": 1.888}, "bond_angles_degrees": [111.8, 112.6, 114.0], "iao_charge": -0.92, "iao_charge_in_the_clean_stack": -0.85}, {"atom": "N101", "bonds_angstrom": {"N128": 1.505, "Ga117": 1.949, "Ga86": 1.978, "Ga116": 2.068}, "bond_angles_degrees": [101.0, 102.1, 103.5, 112.7, 116.6, 120.1], "iao_charge": -0.56, "iao_charge_in_the_clean_stack": -0.86}, {"atom": "N128", "bonds_angstrom": {"H276": 1.051, "N101": 1.505, "N97": 1.51}, "bond_angles_degrees": [101.6, 103.0, 120.0], "iao_charge": -0.25, "iao_charge_in_the_clean_stack": -0.86}, {"atom": "Ga141", "bonds_angstrom": {"O161": 1.871, "O156": 1.897, "N123": 1.92, "N127": 1.924}, "bond_angles_degrees": [98.5, 105.1, 109.4, 112.4, 115.3, 115.6], "iao_charge": 1.03, "iao_charge_in_the_clean_stack": 0.97}, {"atom": "Ga142", "bonds_angstrom": {"O161": 1.898, "N129": 1.93, "N124": 1.943, "O157": 2.003}, "bond_angles_degrees": [87.3, 104.1, 108.3, 116.2, 116.8, 123.1], "iao_charge": 1.01, "iao_charge_in_the_clean_stack": 0.95}, {"atom": "Ga146", "bonds_angstrom": {"O161": 1.879, "N132": 1.902, "O247": 1.905, "N131": 1.908}, "bond_angles_degrees": [92.9, 100.7, 110.9, 112.8, 115.7, 120.5], "iao_charge": 1.0, "iao_charge_in_the_clean_stack": 0.94}], "distances_across_the_defect_angstrom": {"N101–N128": 1.51, "N97–N128": 1.51, "N97–N101": 2.61, "N96–N128": 2.66, "N97–N96": 3.23, "N96–N101": 3.29}, "new_bonds_angstrom": {"N97–N128": 1.51, "N101–N128": 1.51, "N128–H276": 1.05, "Ga141–O161": 1.87, "Ga142–O161": 1.9, "Ga146–O247": 1.91, "O157–Al265": 1.95, "Al170–O244": 1.99, "Al174–O251": 2.11, "O266–Al271": 2.07}, "broken_bonds_angstrom": {"N128–Ga141": 3.74, "N128–Ga142": 3.34, "N128–Ga146": 3.04, "O161–Al212": 4.02, "O161–Al265": 3.11, "Al170–O247": 3.55, "Al184–O251": 2.74, "O240–Al271": 3.24}, "largest_move_of_a_host_atom_angstrom": {"within 5 Å": 2.55, "beyond": 0.86}, "localised_orbitals": [{"eV": -0.49, "spin": "both", "filling": 1.0, "share_on_the_near_atoms": 0.61, "largest_shares": {"N96": 0.2, "N128": 0.1, "N101": 0.07, "N97": 0.07}}, {"eV": 0.25, "spin": "both", "filling": 1.0, "share_on_the_near_atoms": 0.83, "largest_shares": {"N128": 0.27, "N96": 0.2, "N101": 0.08, "N97": 0.08}}], "included_correction_for_periodic_images_eV": 0.52}, {"charge": "+1", "net_spin_moment_mu_B": 1, "atoms": [{"atom": "H276", "bonds_angstrom": {"N101": 1.019}, "iao_charge": 0.29}, {"atom": "N97", "bonds_angstrom": {"Ga109": 1.93, "Ga114": 1.932, "Ga82": 1.945}, "bond_angles_degrees": [114.0, 115.7, 116.8], "iao_charge": -0.59, "iao_charge_in_the_clean_stack": -0.86}, {"atom": "N96", "bonds_angstrom": {"Ga112": 1.929, "Ga108": 1.935, "Ga81": 1.955}, "bond_angles_degrees": [114.8, 115.0, 116.6], "iao_charge": -0.58, "iao_charge_in_the_clean_stack": -0.85}, {"atom": "N101", "bonds_angstrom": {"H276": 1.019, "Ga116": 1.949, "Ga117": 1.957, "Ga86": 1.962}, "bond_angles_degrees": [106.8, 108.4, 108.4, 109.9, 111.5, 111.8], "iao_charge": -0.82, "iao_charge_in_the_clean_stack": -0.86}, {"atom": "N128", "bonds_angstrom": {"Ga141": 1.92, "Ga146": 1.928, "Ga142": 1.958}, "bond_angles_degrees": [115.3, 117.0, 117.9], "iao_charge": -0.58, "iao_charge_in_the_clean_stack": -0.86}], "distances_across_the_defect_angstrom": {"N97–N101": 3.42, "N96–N101": 3.44, "N97–N96": 3.56, "N101–N128": 3.6, "N96–N128": 3.67, "N97–N128": 3.68}, "new_bonds_angstrom": {"N101–H276": 1.02}, "largest_move_of_a_host_atom_angstrom": {"within 5 Å": 0.35, "beyond": 0.08}, "hirshfeld_spins": {"N128": 0.78, "N97": 0.75, "N96": -0.75}, "hyperfine_couplings_MHz": [{"atom": "N128", "isotope": "N-14", "isotropic": 31.3, "principal_values": [-8.8, -8.6, 111.4]}, {"atom": "N97", "isotope": "N-14", "isotropic": 31.4, "principal_values": [-7.5, -7.1, 108.7]}, {"atom": "N96", "isotope": "N-14", "isotropic": -31.0, "principal_values": [-107.9, 7.3, 7.5]}, {"atom": "O161", "isotope": "O-17", "isotropic": -17.2, "principal_values": [-32.7, -9.5, -9.4]}], "localised_orbitals": [{"eV": 1.32, "spin": "down", "filling": 0.0, "share_on_the_near_atoms": 0.81, "largest_shares": {"N97": 0.51, "N128": 0.16}}, {"eV": 1.37, "spin": "up", "filling": 0.0, "share_on_the_near_atoms": 0.82, "largest_shares": {"N96": 0.68}}, {"eV": 1.86, "spin": "down", "filling": 0.0, "share_on_the_near_atoms": 0.83, "largest_shares": {"N128": 0.55, "N97": 0.18}}], "included_correction_for_periodic_images_eV": 0.13}, {"charge": "0", "net_spin_moment_mu_B": 2, "atoms": [{"atom": "H276", "bonds_angstrom": {"N128": 1.025}, "iao_charge": 0.31}, {"atom": "N97", "bonds_angstrom": {"Ga109": 1.923, "Ga114": 1.924, "Ga82": 1.93}, "bond_angles_degrees": [114.6, 115.4, 117.1], "iao_charge": -0.59, "iao_charge_in_the_clean_stack": -0.86}, {"atom": "N96", "bonds_angstrom": {"Ga112": 1.875, "Ga108": 1.88, "Ga81": 1.888}, "bond_angles_degrees": [110.0, 110.2, 111.4], "iao_charge": -0.9, "iao_charge_in_the_clean_stack": -0.85}, {"atom": "N101", "bonds_angstrom": {"Ga116": 1.923, "Ga117": 1.93, "Ga86": 1.932}, "bond_angles_degrees": [114.0, 116.3, 116.7], "iao_charge": -0.59, "iao_charge_in_the_clean_stack": -0.86}, {"atom": "N128", "bonds_angstrom": {"H276": 1.025, "Ga146": 1.928, "Ga141": 1.934, "Ga142": 1.961}, "bond_angles_degrees": [101.4, 108.6, 109.6, 110.8, 112.3, 113.5], "iao_charge": -0.83, "iao_charge_in_the_clean_stack": -0.86}], "distances_across_the_defect_angstrom": {"N96–N128": 3.3, "N97–N96": 3.39, "N96–N101": 3.42, "N97–N128": 3.49, "N101–N128": 3.57, "N97–N101": 3.57}, "new_bonds_angstrom": {"N128–H276": 1.02}, "largest_move_of_a_host_atom_angstrom": {"within 5 Å": 0.28, "beyond": 0.03}, "hirshfeld_spins": {"N101": 0.74, "N97": 0.73}, "hyperfine_couplings_MHz": [{"atom": "N101", "isotope": "N-14", "isotropic": 17.5, "principal_values": [-1.7, -1.5, 55.7]}, {"atom": "N97", "isotope": "N-14", "isotropic": 17.7, "principal_values": [-1.4, -1.2, 55.6]}, {"atom": "N96", "isotope": "N-14", "isotropic": 8.5, "principal_values": [5.6, 6.0, 13.8]}, {"atom": "N105", "isotope": "N-14", "isotropic": 2.9, "principal_values": [1.8, 1.9, 5.1]}], "localised_orbitals": [{"eV": 0.0, "spin": "up", "filling": 1.0, "share_on_the_near_atoms": 0.6, "largest_shares": {"N96": 0.47}}, {"eV": 0.21, "spin": "down", "filling": 1.0, "share_on_the_near_atoms": 0.71, "largest_shares": {"N96": 0.51}}, {"eV": 1.75, "spin": "down", "filling": 0.0, "share_on_the_near_atoms": 0.8, "largest_shares": {"N101": 0.34, "N97": 0.27, "N96": 0.08}}, {"eV": 2.13, "spin": "down", "filling": 0.0, "share_on_the_near_atoms": 0.81, "largest_shares": {"N97": 0.39, "N101": 0.33}}], "included_correction_for_periodic_images_eV": 0.0}, {"charge": "−1", "net_spin_moment_mu_B": 1, "atoms": [{"atom": "H276", "bonds_angstrom": {"N128": 1.027}, "iao_charge": 0.32}, {"atom": "N97", "bonds_angstrom": {"Ga114": 1.919, "Ga109": 1.919, "Ga82": 1.925}, "bond_angles_degrees": [115.6, 115.7, 116.9], "iao_charge": -0.59, "iao_charge_in_the_clean_stack": -0.86}, {"atom": "N96", "bonds_angstrom": {"Ga108": 1.854, "Ga112": 1.86, "Ga81": 1.872}, "bond_angles_degrees": [110.4, 112.3, 112.9], "iao_charge": -0.92, "iao_charge_in_the_clean_stack": -0.85}, {"atom": "N101", "bonds_angstrom": {"Ga117": 1.857, "Ga116": 1.86, "Ga86": 1.865}, "bond_angles_degrees": [109.7, 112.6, 113.5], "iao_charge": -0.92, "iao_charge_in_the_clean_stack": -0.86}, {"atom": "N128", "bonds_angstrom": {"H276": 1.027, "Ga141": 1.926, "Ga146": 1.927, "Ga142": 1.952}, "bond_angles_degrees": [102.9, 105.3, 110.5, 111.1, 112.3, 114.1], "iao_charge": -0.83, "iao_charge_in_the_clean_stack": -0.86}], "distances_across_the_defect_angstrom": {"N96–N128": 3.33, "N96–N101": 3.36, "N101–N128": 3.41, "N97–N96": 3.43, "N97–N101": 3.45, "N97–N128": 3.49}, "new_bonds_angstrom": {"N128–H276": 1.03}, "largest_move_of_a_host_atom_angstrom": {"within 5 Å": 0.25, "beyond": 0.06}, "hirshfeld_spins": {"N97": 0.73}, "hyperfine_couplings_MHz": [{"atom": "N97", "isotope": "N-14", "isotropic": 36.5, "principal_values": [-1.8, -1.8, 113.1]}, {"atom": "Ga82", "isotope": "Ga-69", "isotropic": -100.1, "principal_values": [-105.2, -101.6, -93.6]}, {"atom": "N98", "isotope": "N-14", "isotropic": 4.9, "principal_values": [2.7, 2.7, 9.3]}, {"atom": "N94", "isotope": "N-14", "isotropic": 4.7, "principal_values": [2.5, 2.5, 9.2]}], "localised_orbitals": [{"eV": 0.51, "spin": "down", "filling": 1.0, "share_on_the_near_atoms": 0.67, "largest_shares": {"N96": 0.28, "N101": 0.23}}, {"eV": 0.54, "spin": "up", "filling": 1.0, "share_on_the_near_atoms": 0.64, "largest_shares": {"N96": 0.28, "N101": 0.22}}, {"eV": 0.92, "spin": "up", "filling": 1.0, "share_on_the_near_atoms": 0.76, "largest_shares": {"N101": 0.36, "N96": 0.28}}, {"eV": 1.02, "spin": "down", "filling": 1.0, "share_on_the_near_atoms": 0.77, "largest_shares": {"N101": 0.36, "N96": 0.29}}, {"eV": 2.44, "spin": "down", "filling": 0.0, "share_on_the_near_atoms": 0.82, "largest_shares": {"N97": 0.66}}], "included_correction_for_periodic_images_eV": 0.11, "near_atoms_angstrom": {"H276": [-0.01, -0.04, 0.52], "N128": [0.04, 0.03, 1.54], "N96": [-0.42, -1.77, -1.22], "N101": [1.92, 0.63, -1.24], "N97": [-1.41, 1.52, -1.27], "Ga146": [1.85, 0.56, 1.92], "Ga141": [-0.4, -1.76, 2.12], "Ga142": [-1.27, 1.32, 2.2], "Ga108": [-2.09, -2.21, -0.55], "Ga112": [0.91, -2.91, -0.59], "Ga109": [-3.03, 0.8, -0.53], "Ga116": [3.13, -0.65, -0.64], "Ga114": [-0.77, 3.15, -0.49], "Ga117": [2.27, 2.33, -0.58], "N127": [0.93, -2.96, 1.38], "N124": [-2.99, 0.83, 1.4], "N123": [-2.15, -2.22, 1.44], "Ga81": [-0.37, -1.69, -3.09], "Ga86": [1.82, 0.59, -3.1], "Ga82": [-1.22, 1.34, -3.18]}}, {"charge": "−2", "net_spin_moment_mu_B": 0, "atoms": [{"atom": "H276", "bonds_angstrom": {"N97": 1.03}, "iao_charge": 0.34}, {"atom": "N97", "bonds_angstrom": {"H276": 1.03, "Ga82": 1.935, "Ga109": 1.935, "Ga114": 1.937}, "bond_angles_degrees": [106.8, 107.2, 107.3, 110.2, 112.0, 113.0], "iao_charge": -0.82, "iao_charge_in_the_clean_stack": -0.86}, {"atom": "N96", "bonds_angstrom": {"Ga108": 1.848, "Ga112": 1.849, "Ga81": 1.851}, "bond_angles_degrees": [112.5, 112.6, 115.1], "iao_charge": -0.92, "iao_charge_in_the_clean_stack": -0.85}, {"atom": "N101", "bonds_angstrom": {"Ga86": 1.849, "Ga116": 1.851, "Ga117": 1.853}, "bond_angles_degrees": [111.5, 113.4, 114.5], "iao_charge": -0.93, "iao_charge_in_the_clean_stack": -0.86}, {"atom": "N128", "bonds_angstrom": {"Ga141": 1.834, "Ga146": 1.844, "Ga142": 1.859}, "bond_angles_degrees": [113.3, 114.0, 114.2], "iao_charge": -0.94, "iao_charge_in_the_clean_stack": -0.86}], "distances_across_the_defect_angstrom": {"N97–N101": 3.31, "N97–N96": 3.31, "N97–N128": 3.35, "N96–N101": 3.42, "N96–N128": 3.46, "N101–N128": 3.52}, "new_bonds_angstrom": {"N97–H276": 1.03}, "largest_move_of_a_host_atom_angstrom": {"within 5 Å": 0.19, "beyond": 0.12}, "localised_orbitals": [{"eV": 0.87, "spin": "both", "filling": 1.0, "share_on_the_near_atoms": 0.67, "largest_shares": {"N128": 0.22, "N96": 0.16, "N101": 0.13, "N95": 0.03}}, {"eV": 1.38, "spin": "both", "filling": 1.0, "share_on_the_near_atoms": 0.81, "largest_shares": {"N101": 0.34, "N128": 0.32}}, {"eV": 1.43, "spin": "both", "filling": 1.0, "share_on_the_near_atoms": 0.8, "largest_shares": {"N96": 0.41, "N128": 0.14, "N101": 0.12}}], "included_correction_for_periodic_images_eV": 0.47}], "hydrogen's_vibrations_in_r²SCAN": {"charge": "−1", "stretches_with_only_that_bond's_atoms_moving_per_cm": [{"bond": "N128–H276", "length_angstrom": 1.029, "with_H": {"harmonic": 3298, "anharmonic_fundamental": 3123}, "with_D": {"harmonic": 2410, "anharmonic_fundamental": 2316}}], "harmonic_modes_of_its_H_with_all_other_atoms_held_per_cm": [1005, 1022, 3193], "their_zero_point_energy_eV": {"H": 0.324, "D": 0.229}}, "higher_forms_with_the_passivant": {"charge +4": {"HSE06": [{"eV_higher": 0.1, "net_spin_moment_mu_B": 0, "new_bonds_angstrom": {"N96–N128": 1.34, "N97–N128": 1.3, "N101–H276": 1.01, "Ga141–O161": 1.89, "Ga142–O161": 1.91, "Ga146–O247": 1.88, "O157–Al265": 1.97, "Al170–O244": 1.99, "Al174–O251": 2.12, "O266–Al271": 2.07}, "broken_bonds_angstrom": {"N97–Ga114": 2.58, "N128–Ga141": 3.22, "N128–Ga142": 3.48, "N128–Ga146": 3.91, "O161–Al212": 4.09, "O161–Al265": 3.22, "Al170–O247": 3.56, "Al184–O251": 2.72, "O240–Al271": 3.28}}], "r²SCAN": [{"eV_higher": 0.11, "net_spin_moment_mu_B": 0, "new_bonds_angstrom": {"N96–N128": 1.35, "N97–N128": 1.32, "N101–H276": 1.01, "Ga141–O161": 1.89, "Ga142–O161": 1.91, "Ga146–O247": 1.88, "O157–Al265": 1.97, "Al170–O244": 1.99, "Al174–O251": 2.11, "O266–Al271": 2.07}, "broken_bonds_angstrom": {"N97–Ga114": 2.43, "N128–Ga141": 3.24, "N128–Ga142": 3.47, "N128–Ga146": 3.85, "O161–Al212": 4.08, "O161–Al265": 3.21, "Al170–O247": 3.55, "Al184–O251": 2.73, "O240–Al271": 3.28}}, {"eV_higher": 0.24, "net_spin_moment_mu_B": 0, "new_bonds_angstrom": {"N97–N128": 1.13, "N101–H276": 1.02, "Ga109–N128": 2.34, "Ga141–O161": 1.91, "Ga142–O161": 1.92, "Ga146–O247": 1.88, "O157–Al265": 1.98, "Al170–O244": 1.98, "Al174–O251": 2.1, "O266–Al271": 2.06}, "broken_bonds_angstrom": {"N97–Ga109": 2.71, "N128–Ga141": 3.55, "N128–Ga142": 3.09, "N128–Ga146": 3.92, "O161–Al212": 4.17, "O161–Al265": 3.33, "Al170–O247": 3.6, "Al184–O251": 2.73, "O240–Al271": 3.27}}, {"eV_higher": 0.68, "net_spin_moment_mu_B": 0, "new_bonds_angstrom": {"N96–N128": 1.54, "N97–N128": 1.52, "N101–N128": 1.54, "N128–H276": 1.05, "Ga141–O161": 1.93, "Ga142–O161": 1.97, "Ga146–O247": 1.86, "O157–Al265": 1.96, "Al170–O244": 1.99, "Al174–O251": 2.12, "O266–Al271": 2.06}, "broken_bonds_angstrom": {"N128–Ga141": 3.59, "N128–Ga142": 3.72, "N128–Ga146": 3.48, "O161–Al212": 4.2, "O161–Al265": 3.39, "Al170–O247": 3.61, "Al184–O251": 2.73, "O240–Al271": 3.3}}, {"eV_higher": 1.49, "net_spin_moment_mu_B": 0, "new_bonds_angstrom": {"N96–N128": 1.56, "N97–N128": 1.55, "N101–N128": 1.57, "N124–H276": 1.02, "Ga141–O161": 1.92, "Ga142–O158": 1.93, "Ga142–O161": 2.16, "Ga142–O162": 2.08, "Ga146–O247": 1.94, "O157–Al265": 1.91, "Al170–O244": 1.96, "Al174–O251": 2.13, "O266–Al271": 2.1}, "broken_bonds_angstrom": {"N124–Ga142": 3.23, "N128–Ga141": 3.42, "N128–Ga142": 4.48, "N128–Ga146": 3.42, "O154–Al235": 2.81, "O156–Al189": 2.42, "O161–Al212": 4.13, "O161–Al265": 3.16, "Al170–O247": 3.51, "Al184–O251": 2.74, "O240–Al271": 3.35}}, {"eV_higher": 2.49, "net_spin_moment_mu_B": 0, "new_bonds_angstrom": {"N96–N128": 1.61, "N97–N128": 1.53, "N101–N128": 1.54, "N127–H276": 1.01, "Ga141–O161": 1.86, "Ga142–O161": 1.91, "Ga146–O247": 1.89, "O157–Al265": 1.96, "Al170–O244": 1.99, "Al174–O251": 2.14, "O266–Al271": 2.09}, "broken_bonds_angstrom": {"Ga112–N127": 2.91, "N128–Ga141": 3.61, "N128–Ga142": 3.66, "N128–Ga146": 3.35, "O161–Al212": 4.07, "O161–Al265": 3.17, "Al170–O247": 3.56, "Al184–O251": 2.71, "O240–Al271": 3.29}}, {"eV_higher": 2.64, "net_spin_moment_mu_B": 0, "new_bonds_angstrom": {"N68–H276": 1.03, "N96–N128": 1.6, "N97–N128": 1.55, "N101–N128": 1.58, "Ga141–O161": 1.87, "Ga142–O161": 1.91, "Ga146–O247": 1.88, "O157–Al265": 1.96, "Al170–O244": 1.99, "Al174–O251": 2.13, "O266–Al271": 2.08}, "broken_bonds_angstrom": {"N128–Ga141": 3.53, "N128–Ga142": 3.65, "N128–Ga146": 3.38, "O161–Al212": 4.07, "O161–Al265": 3.18, "Al170–O247": 3.55, "Al184–O251": 2.71, "O240–Al271": 3.27}}]}, "charge +3": {"r²SCAN": [{"eV_higher": 0.03, "net_spin_moment_mu_B": 1, "new_bonds_angstrom": {"N96–N128": 1.45, "N97–H276": 1.05, "N101–N128": 1.44, "Ga141–O161": 1.88, "Ga142–O161": 1.91, "Ga146–O247": 1.89, "O157–Al265": 1.96, "Al170–O244": 1.98, "Al174–O251": 2.12, "O266–Al271": 2.07}, "broken_bonds_angstrom": {"N128–Ga141": 3.32, "N128–Ga142": 3.86, "N128–Ga146": 3.14, "O161–Al212": 4.08, "O161–Al265": 3.16, "Al170–O247": 3.56, "Al184–O251": 2.73, "O240–Al271": 3.25}}, {"eV_higher": 0.07, "net_spin_moment_mu_B": 1, "new_bonds_angstrom": {"N96–N128": 1.45, "N97–N128": 1.44, "N101–H276": 1.05, "Ga141–O161": 1.88, "Ga142–O161": 1.9, "Ga146–O247": 1.89, "O157–Al265": 1.96, "Al170–O244": 1.99, "Al174–O251": 2.11, "O266–Al271": 2.07}, "broken_bonds_angstrom": {"N128–Ga141": 3.29, "N128–Ga142": 3.45, "N128–Ga146": 3.61, "O161–Al212": 4.05, "O161–Al265": 3.15, "Al170–O247": 3.54, "Al184–O251": 2.73, "O240–Al271": 3.27}}, {"eV_higher": 0.31, "net_spin_moment_mu_B": 1, "new_bonds_angstrom": {"N97–N128": 1.25, "N101–H276": 1.03, "Ga141–O161": 1.89, "Ga142–O161": 1.91, "Ga146–O247": 1.89, "O157–Al265": 1.97, "Al170–O244": 1.98, "Al174–O251": 2.11, "O266–Al271": 2.07}, "broken_bonds_angstrom": {"N128–Ga141": 3.48, "N128–Ga142": 3.13, "N128–Ga146": 3.57, "O161–Al212": 4.06, "O161–Al265": 3.18, "Al170–O247": 3.55, "Al184–O251": 2.73, "O240–Al271": 3.26}}, {"eV_higher": 0.76, "net_spin_moment_mu_B": 1, "new_bonds_angstrom": {"N97–N128": 1.45, "N101–N128": 1.45, "N128–H276": 1.02, "Ga141–O161": 1.92, "Ga142–O161": 1.95, "Ga146–O247": 1.87, "O157–Al265": 1.96, "Al170–O244": 1.99, "Al174–O251": 2.1, "O266–Al271": 2.06}, "broken_bonds_angstrom": {"N128–Ga141": 3.77, "N128–Ga142": 3.61, "N128–Ga146": 3.37, "O161–Al212": 4.15, "O161–Al265": 3.33, "Al170–O247": 3.58, "Al184–O251": 2.74, "O240–Al271": 3.28}}, {"eV_higher": 2.0, "net_spin_moment_mu_B": 1, "new_bonds_angstrom": {"N8–Ga53": 1.98, "Ga53–H276": 1.94, "N68–H276": 1.01, "N97–N128": 1.47, "N101–N128": 1.47, "Ga141–O161": 1.87, "Ga142–O161": 1.9, "Ga146–O247": 1.9, "O157–Al265": 1.94, "Al170–O244": 1.99, "Al174–O251": 2.14, "O266–Al271": 2.08}, "broken_bonds_angstrom": {"N8–Al177": 2.92, "Ga53–N68": 2.89, "N128–Ga141": 3.69, "N128–Ga142": 3.34, "N128–Ga146": 3.02, "O161–Al212": 4.0, "O161–Al265": 3.09, "Al170–O247": 3.53, "Al184–O251": 2.72, "Al223–O233": 2.65, "O240–Al271": 3.31}}, {"eV_higher": 2.5, "net_spin_moment_mu_B": 1, "new_bonds_angstrom": {"N97–N128": 1.5, "N101–N128": 1.45, "N124–H276": 1.02, "Ga141–O161": 1.89, "Ga142–O158": 2.1, "Ga142–O161": 2.02, "Ga146–O247": 1.93, "O157–Al265": 1.9, "Al170–O244": 1.96, "Al174–O251": 2.13, "O266–Al271": 2.08}, "broken_bonds_angstrom": {"Ga109–N124": 2.89, "N128–Ga141": 3.64, "N128–Ga142": 3.83, "N128–Ga146": 3.11, "O154–Al235": 2.91, "O156–Al189": 2.38, "O161–Al212": 4.08, "O161–Al265": 3.11, "Al170–O247": 3.52, "Al184–O251": 2.73, "O240–Al271": 3.41}}]}, "charge +2": {"HSE06": [{"eV_higher": 0.17, "net_spin_moment_mu_B": 0, "new_bonds_angstrom": {"N97–H276": 1.02, "N101–N128": 1.23, "Ga117–N128": 1.97, "Ga141–O161": 1.88, "Ga142–O161": 1.89, "Ga146–O247": 2.02, "O157–Al265": 1.95, "Al170–O244": 1.98, "Al174–O251": 2.1, "O266–Al271": 2.05}, "broken_bonds_angstrom": {"N101–Ga117": 2.65, "N128–Ga141": 4.12, "N128–Ga142": 3.84, "O161–Al212": 4.13, "O161–Al265": 3.2, "Al170–O247": 3.66, "Al184–O251": 2.74, "Al223–O233": 2.38, "O240–Al271": 3.28}}], "r²SCAN": [{"eV_higher": 0.08, "net_spin_moment_mu_B": 0, "new_bonds_angstrom": {"N96–N128": 1.53, "N97–N128": 1.53, "N128–H276": 1.06, "Ga141–O161": 1.88, "Ga142–O161": 1.9, "Ga146–O247": 1.9, "O157–Al265": 1.95, "Al170–O244": 1.99, "Al174–O251": 2.11, "O266–Al271": 2.07}, "broken_bonds_angstrom": {"N128–Ga141": 3.17, "N128–Ga142": 3.33, "N128–Ga146": 3.6, "O161–Al212": 4.0, "O161–Al265": 3.07, "Al170–O247": 3.5, "Al184–O251": 2.74, "O240–Al271": 3.25}}, {"eV_higher": 0.19, "net_spin_moment_mu_B": 0, "new_bonds_angstrom": {"N96–H276": 1.03, "N101–N128": 1.24, "Ga116–N128": 1.96, "Ga141–O161": 1.87, "Ga142–O161": 1.9, "Ga146–O247": 2.02, "O157–Al265": 1.94, "Al170–O244": 1.97, "Al174–O251": 2.1, "O266–Al271": 2.06}, "broken_bonds_angstrom": {"N101–Ga116": 2.63, "N128–Ga141": 3.81, "N128–Ga142": 4.15, "O161–Al212": 4.14, "O161–Al265": 3.21, "Al170–O247": 3.66, "Al184–O251": 2.74, "O240–Al271": 3.22}}, {"eV_higher": 2.49, "net_spin_moment_mu_B": 0, "new_bonds_angstrom": {"N96–N128": 1.34, "N97–N128": 1.33, "N101–H276": 1.01}, "broken_bonds_angstrom": {"N128–Ga141": 3.21, "N128–Ga142": 3.33, "N128–Ga146": 3.61}}, {"eV_higher": 3.18, "net_spin_moment_mu_B": 0, "new_bonds_angstrom": {"N97–H276": 1.02}, "broken_bonds_angstrom": {"N8–Al177": 2.9, "Al223–O233": 2.76}}, {"eV_higher": 4.13, "net_spin_moment_mu_B": 0, "new_bonds_angstrom": {"N124–H276": 1.02, "N128–O161": 1.56, "Ga142–O158": 2.01, "Ga142–O162": 2.01}, "broken_bonds_angstrom": {"N124–Ga142": 3.29, "O161–Al212": 2.78}}]}, "charge +1": {"HSE06": [{"eV_higher": 0.05, "net_spin_moment_mu_B": 3, "new_bonds_angstrom": {"N128–H276": 1.02}}], "r²SCAN": [{"eV_higher": 0.04, "net_spin_moment_mu_B": 3, "new_bonds_angstrom": {"N128–H276": 1.02}}, {"eV_higher": 1.16, "net_spin_moment_mu_B": 1, "new_bonds_angstrom": {"N96–N128": 1.45, "N97–N128": 1.44, "N101–H276": 1.04}, "broken_bonds_angstrom": {"N128–Ga141": 3.18, "N128–Ga142": 3.29, "N128–Ga146": 3.43}}]}, "charge 0": {"r²SCAN": [{"eV_higher": 0.03, "net_spin_moment_mu_B": 2, "new_bonds_angstrom": {"N97–H276": 1.03}}, {"eV_higher": 0.62, "net_spin_moment_mu_B": 0, "new_bonds_angstrom": {"N128–H276": 1.03}}, {"eV_higher": 0.78, "net_spin_moment_mu_B": 0, "new_bonds_angstrom": {"N96–H276": 1.03}}, {"eV_higher": 0.85, "net_spin_moment_mu_B": 0, "new_bonds_angstrom": {"N97–H276": 1.03}}, {"eV_higher": 2.45, "net_spin_moment_mu_B": 0, "new_bonds_angstrom": {"N96–N128": 1.53, "N97–N128": 1.53, "N128–H276": 1.07}, "broken_bonds_angstrom": {"N128–Ga141": 3.09, "N128–Ga142": 3.21, "N128–Ga146": 3.41}}]}, "charge −1": {"HSE06": [{"eV_higher": 0.09, "net_spin_moment_mu_B": 1, "new_bonds_angstrom": {"N97–H276": 1.03}}], "r²SCAN": [{"eV_higher": 0.08, "net_spin_moment_mu_B": 1, "new_bonds_angstrom": {"N96–H276": 1.03}}, {"eV_higher": 0.12, "net_spin_moment_mu_B": 1, "new_bonds_angstrom": {"N101–H276": 1.03}}]}, "charge −2": {"r²SCAN": [{"eV_higher": 0.03, "net_spin_moment_mu_B": 0, "new_bonds_angstrom": {"N128–H276": 1.03}}, {"eV_higher": 0.08, "net_spin_moment_mu_B": 0, "new_bonds_angstrom": {"N96–H276": 1.03}}]}}, "run_times": ["r²SCAN relaxation in our DFT code, 87 runs (274 to 276 atoms): 106 to 1,384 s each on 16 vCPUs (AMD EPYC, AMD EPYC 9755, AMD EPYC 9R45, Intel Xeon, Intel Xeon 6975P-C, Intel Xeon Platinum 8259CL, Intel Xeon Platinum 8488C).", "search of the defect's forms with the learned potential PET-MAD, 6 runs (274 to 276 atoms): 177 to 590 s each on 16 vCPUs (AMD EPYC).", "r²SCAN single point with a search for lower states in our DFT code, 12 runs (274 to 276 atoms): 134 to 1,951 s each on 16 vCPUs (AMD EPYC, AMD EPYC 9755, Intel Xeon, Intel Xeon 6975P-C, Intel Xeon Platinum 8488C).", "r²SCAN rough single points on the proposed forms in our DFT code, 15 runs (274 to 276 atoms): 119 to 410 s each on 16 vCPUs (AMD EPYC, AMD EPYC 9755, Intel Xeon, Intel Xeon 6975P-C).", "relaxations with a learned potential, and not DFT, 34 runs (274 to 276 atoms): 7 to 21 s each on one shared H100.", "HSE06 relaxation in our DFT code, 9 runs (274 to 276 atoms): 321 to 1,401 s each on 16 vCPUs (AMD EPYC, Intel Xeon, Intel Xeon 6975P-C).", "HSE06 single point with a search for lower states in our DFT code (275 atoms): 43 s on one H200.", "HSE06 relaxation in our DFT code, 7 runs (274 to 276 atoms): 550 to 1,431 s each on 32 vCPUs (AMD EPYC, Intel Xeon).", "HSE06 single point with a search for lower states in our DFT code, 11 runs (274 to 276 atoms): 683 to 4,771 s each on 32 vCPUs (AMD EPYC, Intel Xeon).", "HSE06 relaxation in our DFT code, 17 runs (274 to 275 atoms): 17 to 57 s each on one H100.", "r²SCAN relaxation in our DFT code, 76 runs (274 to 275 atoms): 12 to 41 s each on one H100.", "r²SCAN single point with a search for lower states in our DFT code, 7 runs (275 atoms): 12 to 33 s each on one H100.", "HSE06 single point with a search for lower states in our DFT code, 7 runs (275 atoms): 42 to 80 s each on one H100.", "HISS single point with a search for lower states in our DFT code, 16 runs (274 to 275 atoms): 55 to 245 s each on one H100.", "TASK single point with a search for lower states in our DFT code, 15 runs (274 to 275 atoms): 13 to 43 s each on one H100.", "TASK single point with a search for lower states in our DFT code (275 atoms): 131 s on 16 vCPUs (AMD EPYC).", "r²SCAN displacements of hydrogen in our DFT code (275 atoms): 2,041 s on 16 vCPUs (AMD EPYC 9755)."]}